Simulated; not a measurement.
{"formula": "NaBaUO4", "space_group": "I4mm", "property": "orbital make-up of the electronic states", "method": {"name": "r²SCAN+U (U = 1 eV on uranium), with Löwdin's projections of the states", "program": "dft", "known_error": "We haven't tested it with a U on an f shell, and without a U another choice of orbitals often changes a share by 10 to 60% of itself, and typically moves a centre by 0.1 eV, or by 0.3 for an early metal's d and 0.7 for a metal's p."}, "notes": ["The DFT code projects the states on free atoms' orbitals, made orthogonal by Löwdin's method, and our own script averages over energy, so counts and shares are approximate.", "A shell's centre is the mean energy of the middle 80% of its filled states, over all its element's atoms, and its marks are the means around their 10% and 90% points. Its count includes its share of the bonds, so a formally empty shell has one too.", "What a shell has below the lowest energy that is counted, as in the 2s bands of N, O and F, is left out, so its count can be short.", "Energies are from the valence-band top, and states are counted down to −12 eV, or −17 for Ba 5p. A shell may have gaps between its marks, so its centre is a mean and needn't be a level. Weight in a distant band can pull a mark far out, and the centre too.", "The U lowers the filled states of the shell that it acts on and raises the empty ones, so these figures depend on its size.", "In reality the 5f states of U are much changed by spin–orbit coupling and by correlation, which are left out, so their figures are only a rough guide.", "The shares of the highest filled and the lowest empty state are means over any states that are degenerate with them. Those within 0.3 eV can differ, since a flatter band nearby can outweigh that state.", "The rest of the states lies in shells that aren't named, such as most elements' outer s, or in no orbital, as between the atoms. Most metals' empty p shells aren't projected on, so their neighbours' counts and shares take in part of that weight.", "The empty d shell of Ba is projected on for the shares, and not for the counts.", "The d shells of Ba and U are wide enough to take in part of the neighbours' states, so their weight in the filled states can be too high.", "These states are calculated without spin–orbit coupling, which would split Ba 5p.", "The remaining notes are on the crystal's structure and ground state.", "The ground state's moments on uranium are the spins alone, without the orbital moments that spin–orbit coupling brings. The real moments on uranium, and their order, may be quite different, or they may vanish.", "In our tests on UO₂, CeO₂ and CeF₃, the gap in r²SCAN+U was about 1 to 3 eV too narrow (against the measured gaps in Chen and Kaltsoyannis, J. Phys. Chem. C 126, 11426, 2022; Lukens et al., Chemical Science, 2023; and Itoh et al., Journal of Luminescence, 2009).", "With spin–orbit coupling a gap in r²SCAN+U is usually too narrow, so it needn't be nearer the real one than the gap without.", "r²SCAN+U can choose the wrong magnetic order, or give one to a crystal that really has none."], "caution": "The crystal's structure or ground state is in some doubt; see the notes after the results.", "structure": {"cell": {"a": 4.375, "c": 12.947}, "sites": [["Na", "2a", 0, 0, 0], ["Ba", "2a", 0, 0, 0.3053], ["U", "2a", 0, 0, 0.6527], ["O", "2a", 0, 0, 0.4965], ["O", "2a", 0, 0, 0.8153], ["O", "4b", 0, 0.5, 0.1609]], "relaxed_in": "r²SCAN+U (U = 1 eV on uranium)", "starting_structure": "a calculated one from the Alexandria database"}, "values": {"filled_shells": {"Ba 5p": {"electrons_per_atom": 5.9, "centre_eV": -12.13, "lower_mark_eV": -12.3, "upper_mark_eV": -11.2}, "U 6d": {"electrons_per_atom": 1.7, "centre_eV": -4.05, "lower_mark_eV": -4.9, "upper_mark_eV": -3.0}, "U 5f": {"electrons_per_atom": 2.6, "centre_eV": -1.63, "lower_mark_eV": -3.6, "upper_mark_eV": 0.0}, "O 2p": {"electrons_per_atom": 4.8, "centre_eV": -2.96, "lower_mark_eV": -4.4, "upper_mark_eV": -1.7}}, "shares_within_0.3_eV_of_the_valence_band_top_percent": {"U 5f": 99}, "shares_within_0.3_eV_of_the_conduction_band_bottom_percent": {"U 5f": 90, "O 2p": 4, "Ba 5d": 3, "U 6d": 1, "the rest": 3}, "shares_of_the_highest_filled_state_percent": {"U 5f": 99}, "shares_of_the_lowest_empty_state_percent": {"U 5f": 92, "Ba 5d": 4, "O 2p": 2, "the rest": 3}}, "ground_state": {"method": "r²SCAN+U", "program": "dft", "energy_above_hull_meV_per_atom": 77, "magnetic_order": "antiferromagnetic"}, "notes_on_the_results": {"notes": ["The highest energy at which Ba 5p holds most of the states is −11.68 eV, and the next band begins 6.30 eV above that.", "The remaining notes are on the crystal's structure and ground state.", "The electrons with a U may settle in several states, and this is the lowest that a search found in this cell."]}, "run_times": {"this_property": ["r²SCAN+U single point with density of states, 2 runs (14 atoms, 100 k-points, 900-point k-mesh for the density of states, spin-polarised): 45 to 80 s each on 16 vCPUs (Intel Xeon).", "Of these, the runs added for the analysis of the shells (methods run: r²SCAN+U) used 21 vCPU-minutes.", "Of these, the runs added for the analysis of the band edges (methods run: r²SCAN+U) used 12 vCPU-minutes.", "A calculation may also rest on runs that weren't added for it."]}}